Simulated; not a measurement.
{"formula": "Ba2SbSe3", "space_group": "Immm", "property": "plasma frequency and Fermi velocity", "method": {"name": "r²SCAN+rVV10", "program": "The DFT code and BoltzTraP2 26.3.1", "known_error": "In our tests on 28 metals, its plasma frequencies missed the measured ones by 13% in the median and were mostly too high, most of all in the magnets Fe and FeSn, at 1.7 and 2.6 times the measured."}, "notes": ["BoltzTraP2 interpolated the bands from 1235 irreducible k-points. The sums over the Fermi surface are at 300 K, without spin–orbit coupling. The plasma frequency is Drude's, unscreened. All electrons are taken to have one mean free path λ, which isn't calculated. Correlations that make electrons heavier are left out."], "structure": {"cell": {"a": 4.215, "b": 5.366, "c": 17.257}, "sites": [["Ba", "4i", 0, 0, 0.3521], ["Sb", "2a", 0, 0, 0], ["Se", "2d", 0.5, 0, 0.5], ["Se", "4i", 0, 0, 0.165]], "relaxed_in": "r²SCAN+rVV10", "starting_structure": "a calculated one from the Alexandria database"}, "values": {"plasma_frequency_eV": 2.54, "rms_fermi_velocity_1e5_m_per_s": 6.55, "resistivity_times_mean_free_path_1e-16_ohm_m2": 52.3, "lowest_plasma_frequency_eV": 0.26, "highest_plasma_frequency_eV": 3.18, "resistivity_times_mean_free_path_along_best_axis_1e-16_ohm_m2": 34.1, "resistivity_times_mean_free_path_along_worst_axis_1e-16_ohm_m2": null}, "ground_state": {"method": "r²SCAN+rVV10", "program": "dft", "energy_above_hull_meV_per_atom": 99, "magnetic_order": "none"}, "notes_on_the_results": {"notes": ["The plasma frequency is 3.18 eV along a, 3.03 along b and 0.26 along c, with a root mean square of 2.54. On their own k-mesh, these sums have 0.19 states per eV and atom at the Fermi level.", "The resistivity times λ is 34.1 × 10⁻¹⁶ Ω m² along a, 36.1 along b and 3600 along c, with a harmonic mean of 52.3. A product of over 999 isn't given as a value, since it is only rough, and the k-mesh's noise can make it far too low."]}, "run_times": {"this_property": ["r²SCAN+rVV10 single point with band energies (6 atoms, 240 k-points, bands at 73 k-points): 29 s on 4 vCPUs (Intel Xeon).", "r²SCAN+rVV10 single point with band energies, 6 runs (6 atoms, 240 k-points): from 5 s (bands at 186 k-points) to 18 s (bands at 320 k-points) on 16 vCPUs, summing to 80 s.", "BoltzTraP2, band interpolation and Boltzmann transport, 4 runs (6 atoms, 2 bands): from 4 s (73 irreducible k-points) to 10 s (1,235 irreducible k-points) on 4 vCPUs (AMD EPYC), summing to 22 s.", "Together these used 25 vCPU-minutes."]}}